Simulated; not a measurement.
{"formula": "Li8NbO6", "space_group": "P-1", "property": "dielectric response", "method": {"name": "r²SCAN finite displacements for the vibrations and the Born charges, by forces and Berry phases, and HSE06 perturbation theory for the electronic permittivity, at 0 K, in its magnetic order", "program": "dft", "known_error": "In our tests of this method on magnetic insulators in which HSE06 gave a value, most of them with a U, the electronic permittivity was typically 5% from the measured one (12 crystals, whose mean errors reached 10%), and the static one typically 7% (15, many measured at room temperature, whose mean errors reached 21%), but no tested crystal had a moment on a 4d or 5d metal."}, "notes": ["Perturbation theory here doesn't take r²SCAN with spin, so the electronic permittivity is HSE06's, on the same structure.", "The indices and the reflectance, at normal incidence, hold well below the gap and above the vibrations, and the polarisability is by Clausius and Mossotti's relation. A single permittivity is a mean over directions, and the single index and the reflectance follow from the mean electronic permittivity. The principal indices are listed lowest first, and the birefringence is their spread.", "Tensors have x along a and y in the plane of a and b, and a Born tensor is that of the atom at its site's listed position, with a row for each direction of the field. An element's sites are numbered in the structure's order.", "The listed frequencies are harmonic, at Γ and transverse, with each degenerate set given once. Stability away from Γ wasn't calculated.", "The remaining notes are on the crystal's structure and ground state.", "r²SCAN can choose the wrong magnetic order, or give one to a crystal that really has none."], "caution": "Some of these results are doubtful; see the notes after them.", "values": {"static_permittivity": 13.1, "electronic_permittivity": 3.29, "ionic_permittivity": 9.81, "refractive_index": 1.81, "principal_refractive_indices": [1.805, 1.81, 1.826], "birefringence": 0.022, "reflectance_below_the_gap": 0.084, "electronic_polarisability_Å3_per_formula_unit": 13.4, "static_permittivity_tensor": [[14.1, -1.1, -0.3], [-1.1, 12.6, -0.5], [-0.3, -0.5, 12.7]], "electronic_permittivity_tensor": [[3.26, -0.01, 0], [-0.01, 3.27, 0], [0, 0, 3.33]], "born_charges_e": [{"site": "Li1", "mean": 1.0, "tensor": [[0.83, 0.2, -0.16], [0.16, 1.02, -0.03], [-0.03, -0.01, 1.15]]}, {"site": "Li2", "mean": 0.98, "tensor": [[0.8, -0.19, 0.05], [-0.16, 1.01, 0.13], [0.03, 0.03, 1.12]]}, {"site": "Li3", "mean": 1.03, "tensor": [[1.18, -0.02, -0.02], [0, 1.2, -0.01], [-0.01, 0, 0.71]]}, {"site": "Li4", "mean": 1.02, "tensor": [[1.14, 0.01, 0.15], [-0.01, 0.75, -0.11], [0.03, -0.02, 1.18]]}, {"site": "Nb", "mean": 4.35, "tensor": [[4.51, -0.07, -0.63], [-0.02, 4.13, 0.03], [-0.61, 0.04, 4.4]]}, {"site": "O1", "mean": -2.14, "tensor": [[-2.6, -0.01, 0.87], [-0.02, -1.62, -0.03], [0.77, -0.01, -2.21]]}, {"site": "O2", "mean": -2.03, "tensor": [[-1.81, 0.5, -0.29], [0.47, -2.18, 0.59], [-0.24, 0.54, -2.1]]}, {"site": "O3", "mean": -2.03, "tensor": [[-1.8, -0.45, -0.29], [-0.42, -2.24, -0.56], [-0.24, -0.55, -2.05]]}], "infrared_active_frequencies_cm-1": [192, 221, 247, 263, 266, 311, 316, 329, 369, 387, 408, 450, 460, 464, 506, 538, 544, 574, 617, 630, 636], "permittivity_that_each_adds": [2.4, 0.96, 0.2, 0.72, 0.46, 0.12, 0.89, 1.16, 0.15, 0.07, 0.09, 0.29, 0.02, 0.06, 0.46, 0.83, 0.76, 0.12, 0.01, 0.02, 0.03], "other_optical_frequencies_cm-1": [189, 200, 218, 266, 300, 356, 382, 394, 401, 417, 425, 455, 471, 490, 533, 545, 553, 614, 622, 652, 686], "highest_polar_longitudinal_frequency_cm-1": 800}, "structure": {"cell": {"a": 5.332, "b": 5.453, "c": 5.923, "alpha": 91.19, "beta": 115.77, "gamma": 118.99}, "sites": [["Li", "2i", 0.1283, 0.2356, 0.637], ["Li", "2i", 0.263, 0.496, 0.3671], ["Li", "2i", 0.2999, 0.6317, 0.9748], ["Li", "2i", 0.4117, 0.8973, 0.6461], ["Nb", "1a", 0, 0, 0], ["O", "2i", 0.1298, 0.9057, 0.754], ["O", "2i", 0.1564, 0.7628, 0.2437], ["O", "2i", 0.4812, 0.3912, 0.2403]], "relaxed_in": "r²SCAN", "starting_structure": "a calculated one from the Materials Project"}, "ground_state": {"method": "r²SCAN", "program": "dft", "energy_above_hull_meV_per_atom": 57, "magnetic_order": "antiferromagnetic"}, "notes_on_the_results": {"notes": ["Of the 9.81 that the ions add to the mean permittivity, 2.40 comes from the vibration at 192 cm⁻¹ (kinetic energy 49% Li, 36% O and 15% Nb), 1.16 from that at 329 cm⁻¹ (60% O, 25% Li and 15% Nb) and 0.96 from that at 221 cm⁻¹ (49% Li, 26% O and 25% Nb). The polar vibrations' mean frequency, weighted by what each adds and taken over inverse squares, is 268 cm⁻¹.", "The lowest optical vibration's kinetic energy is 75% Li and 25% O, and the highest one's 87% O and 13% Li.", "Where the gap without exact exchange is narrow or closed, as it is here, HSE06's electronic permittivity can be far off.", "The structure's symmetry forbids piezoelectricity.", "For comparison, the crystal was relaxed again and calculated wholly in PBEsol, with a U of 3.5 eV on Nb. Its volume there is 0.3% larger. That gives a mean electronic permittivity of 3.58 and a static one of 13.5, with the lowest vibration at 183 cm⁻¹. That relaxation, and any run in PBEsol with phonons or Berry phases, count in this record's times, but not in its values.", "The remaining notes are on the crystal's structure and ground state.", "Without a U, the gap in r²SCAN of a compound with moments on an open d shell can be several times too narrow."]}, "run_times": {"this_property": ["r²SCAN finite-difference Γ-point phonons with their ground state (30 atoms, 168 k-points, spin-polarised): 98 min on 16 vCPUs (AMD EPYC).", "r²SCAN single point with Berry-phase polarisation, 46 runs (30 atoms, 196 k-points, spin-polarised): 2.0 to 4.5 min each on 16 vCPUs (AMD EPYC), summing to 2.5 h.", "HSE06 single point (30 atoms, 32 k-points, spin-polarised): 45 s on 16 vCPUs (AMD EPYC).", "HSE06 DFPT permittivity and Born charges with their ground state (30 atoms, 32 k-points, spin-polarised): 28 min on 32 vCPUs (AMD EPYC).", "PBEsol+U single point, 3 runs (30 atoms, spin-polarised): from 9 s (48 k-points) to 18 s (168 k-points) on 16 vCPUs (AMD EPYC), summing to 39 s.", "PBEsol+U search for the lowest filling of the orbitals (30 atoms, 12 k-points, spin-polarised, light settings): 35 s on 4 vCPUs (AMD EPYC).", "PBEsol+U relaxation (30 atoms, 48 k-points, spin-polarised, 6 steps): 17 s on 16 vCPUs (AMD EPYC).", "PBEsol+U single point with band energies, 3 runs (30 atoms, 168 k-points, spin-polarised): from 18 s (bands at 30 k-points) to 30 s (bands at 145 k-points) on 16 vCPUs (AMD EPYC), summing to 75 s.", "PBEsol+U DFPT Γ-point phonons, permittivity and Born charges with their ground state (30 atoms, 75 k-points, 144-point k-mesh for the field's response in a reduced basis, spin-polarised): 43 min on 16 vCPUs (AMD EPYC).", "Together these used 93 vCPU-hours."]}}